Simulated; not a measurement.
{"formula": "Ag3GeI2F6", "space_group": "C2/m", "property": "orbital make-up of the electronic states", "method": {"name": "r²SCAN, with Löwdin's projections of the states", "program": "our DFT code", "known_error": "In our tests on 61 crystals, our DFT code and VASP agreed within 0.05 eV on a centre and 1 point on a share nine times in ten, but another choice of orbitals often changes a share by 10 to 60% of itself, and typically moves a centre by 0.1 eV, or by 0.3 for an early metal's d and 0.7 for a metal's p."}, "notes": ["Our DFT code projects the states on free atoms' orbitals, made orthogonal by Löwdin's method, and our own script averages over energy, so counts and shares are approximate.", "A shell's centre is the mean energy of the middle 80% of its filled states, over all its element's atoms, and its marks are the means around their 10% and 90% points. Its count includes its share of the bonds, so a formally empty shell has one too.", "What a shell has below the lowest energy that is counted, as in the 2s bands of N, O and F, is left out, so its count can be short.", "Energies are from the Fermi level, and states are counted down to −12 eV, or −17 for Ge 4s. A shell may have gaps between its marks, so its centre is a mean and needn't be a level. Weight in a distant band can pull a mark far out, and the centre too.", "Densities of states are of both spins, and are converged to about 5%, except beside narrow peaks and in dips. Those at the Fermi level are averaged over about 0.1 eV, so beside a steep edge they take in its tail.", "The rest of the states lies in shells that aren't named, such as most elements' outer s, or in no orbital, as between the atoms. Most metals' empty p shells aren't projected on, so their neighbours' counts and shares take in part of that weight.", "These states are calculated without spin–orbit coupling, which would split I 5p."], "caution": "The crystal's structure or ground state is in some doubt; see the notes after the results.", "structure": {"cell": {"a": 12.803, "b": 6.386, "c": 5.527, "beta": 89.44}, "sites": [["Ag", "2a", 0, 0, 0], ["Ag", "4f", 0.25, 0.25, 0.5], ["Ge", "2d", 0, 0.5, 0.5], ["I", "4i", 0.2048, 0, 0.1117], ["F", "4i", 0.3848, 0, 0.6921], ["F", "8j", 0.0606, 0.2977, 0.6812]], "relaxed_in": "r²SCAN", "starting_structure": "a calculated one from the Alexandria database"}, "values": {"filled_shells": {"Ag 4d": {"electrons_per_atom": 9.8, "centre_eV": -2.46, "lower_mark_eV": -4.0, "upper_mark_eV": -1.2}, "Ge 4s": {"electrons_per_atom": 0.5, "centre_eV": -8.59, "lower_mark_eV": -8.6, "upper_mark_eV": -8.5}, "Ge 4p": {"electrons_per_atom": 0.7, "centre_eV": -5.83, "lower_mark_eV": -6.1, "upper_mark_eV": -4.0}, "I 5p": {"electrons_per_atom": 5.1, "centre_eV": -2.17, "lower_mark_eV": -4.5, "upper_mark_eV": -0.3}, "F 2p": {"electrons_per_atom": 5.6, "centre_eV": -3.9, "lower_mark_eV": -6.2, "upper_mark_eV": -2.3}}, "states_at_the_fermi_level_per_eV_per_atom": 0.47, "mean_states_per_eV_per_atom_in_ranges_from_the_fermi_level": {"−1.5 to 0 eV": 0.54, "−0.3 to 0 eV": 0.67, "0 to 0.3 eV": 0.23, "0 to 1.5 eV": 0.056}, "shares_at_the_fermi_level_percent": {"I 5p": 53, "Ag 4d": 30, "F 2p": 7, "the rest": 9}, "states_at_the_fermi_level_per_eV_per_atom_of_its_element": {"Ag 4d": 0.57, "Ge 4s": 0.001, "Ge 4p": 0.005, "I 5p": 1.51, "F 2p": 0.069}}, "ground_state": {"method": "r²SCAN", "program": "our DFT code", "energy_above_hull_meV_per_atom": 27, "magnetic_order": "none"}, "notes_on_the_results": {"notes": ["Within 1.5 eV of the Fermi level the density of states, per eV and atom and averaged over about 0.1 eV, is highest (1.14) at −1.45 eV. Within 1.5 eV of the Fermi level it is lowest (0.000) at the upper end of that range.", "The remaining notes are on the crystal's structure and ground state.", "The ground state's Fermi level lies about 0.6 eV below a gap of about 2.3 eV, with 1 hole between them for every 12 atoms.", "By the formula's charges, there are holes on its Ag or its anions, which r²SCAN may spread too far. So the real crystal may have moments or a gap, as most other salts with such holes do in our calculations."]}, "run_times": {"this_property": ["Our DFT code, r²SCAN single point with density of states (12 atoms, 252 k-points, 12×12×12 k-mesh for the density of states): 90 s on 16 vCPUs (Intel Xeon)."]}}